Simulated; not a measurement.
{"formula": "Ca3Si2O7", "space_group": "P2_1/c", "property": "Seebeck coefficient against doping and temperature", "of": {"carriers": "electrons"}, "method": {"name": "Boltzmann equation at a constant relaxation time, on HSE06's bands with spin–orbit coupling, as our own script fitted them to its levels and r²SCAN's", "program": "The DFT code and BoltzTraP2 26.3.1", "known_error": "In our only tests with gaps over 1 eV in r²SCAN, on three oxides and TiCoSb, whose gaps reach 2.2 eV, it fell short of all 14 measured coefficients, typically by a third. Our checks add no k-points between the lines that a note describes, so a value can occasionally be off by several times what they show, above all where many bands cross near an edge, as in a supercell."}, "notes": ["Each mass is that of one parabolic band with as many electrons and the same conductivity or Seebeck coefficient.", "The values without an axis are for grains of all orientations side by side. In so low a symmetry the axes are the conductivity's principal ones, which are found anew at each doping and temperature.", "While one sign of carrier conducts, the coefficient depends on how the relaxation time changes with energy, and not on its length. The second set of values has scattering in proportion to the density of states, which in doped crystals missed measurements by more, nearly always falling short, and sometimes had the wrong sign.", "The highest power factor is sought among the dopings of 10¹⁷ to 10²¹ per cm³ that give the coefficient the carriers' own sign, and leave the Fermi level within 0.5 eV of the gap.", "Doping only moves the Fermi level in the static crystal's bands, which is crude at 10²¹ per cm³. Phonon drag and polarons are left out, and whether the crystal can be so doped or so heated isn't calculated.", "The remaining notes are on the crystal's structure and ground state.", "The gap in r²SCAN is typically 20 to 30% too narrow, by our tests."], "caution": "Some of these results are doubtful; see the notes after them.", "structure": {"cell": {"a": 7.858, "b": 8.89, "c": 10.559, "beta": 119.5}, "sites": [["Ca", "4e", 0.2094, 0.0751, 0.1684], ["Ca", "4e", 0.2849, 0.093, 0.8412], ["Ca", "4e", 0.2896, 0.5587, 0.0089], ["Si", "4e", 0.016, 0.2155, 0.4102], ["Si", "4e", 0.4325, 0.734, 0.296], ["O", "4e", 0.0266, 0.1036, 0.9015], ["O", "4e", 0.0671, 0.1629, 0.5729], ["O", "4e", 0.1567, 0.1415, 0.3568], ["O", "4e", 0.21, 0.6543, 0.2029], ["O", "4e", 0.4214, 0.602, 0.8571], ["O", "4e", 0.451, 0.1021, 0.089], ["O", "4e", 0.4924, 0.2392, 0.3217]], "relaxed_in": "r²SCAN", "starting_structure": "a measured one from the Crystallography Open Database"}, "values": {"net_doping_per_cm3": [1e+18, 1e+19, 1e+20, 1e+21], "seebeck_coefficient_microvolt_per_K": {"300 K": [-409, -218, -72, null], "600 K": [-500, -304, -129, null], "900 K": [-553, -356, -172, null]}, "seebeck_coefficient_with_scattering_by_density_of_states_microvolt_per_K": {"300 K": [-362, -176, -46, null], "600 K": [-451, -257, -91, null], "900 K": [-503, -306, -126, null]}, "seebeck_coefficient_by_axis_microvolt_per_K": {"best conducting": {"300 K": [-409, -218, -72, null], "600 K": [-500, -304, -129, null], "900 K": [-554, -357, -172, null]}, "second": {"300 K": [-408, -218, -72, null], "600 K": [-500, -304, -130, null], "900 K": [-554, -357, -172, null]}, "third": {"300 K": [-408, -218, -71, null], "600 K": [-499, -304, -128, null], "900 K": [-552, -355, -170, null]}}, "conductivity_over_relaxation_time_1e18_per_ohm_m_s": {"300 K": [0.053, 0.53, 5.0, null], "600 K": [0.051, 0.51, 4.9, null], "900 K": [0.05, 0.49, 4.8, null]}, "conductivity_over_relaxation_time_by_axis_1e18_per_ohm_m_s": {"best conducting": {"300 K": [0.054, 0.54, 5.2, null], "600 K": [0.053, 0.52, 5.1, null], "900 K": [0.051, 0.51, 4.9, null]}, "second": {"300 K": [0.053, 0.53, 5.0, null], "600 K": [0.051, 0.51, 4.9, null], "900 K": [0.049, 0.49, 4.8, null]}, "third": {"300 K": [0.052, 0.52, 4.9, null], "600 K": [0.05, 0.5, 4.8, null], "900 K": [0.048, 0.48, 4.7, null]}}, "fermi_level_above_the_conduction_band_bottom_eV": {"300 K": [-0.06, 0.01, 0.14, null], "600 K": [-0.17, -0.04, 0.13, null], "900 K": [-0.31, -0.12, 0.1, null]}, "conductivity_mass_in_electron_masses": {"300 K": [0.53, 0.53, 0.56, null], "600 K": [0.55, 0.55, 0.57, null], "900 K": [0.57, 0.57, 0.59, null]}, "seebeck_mass_in_electron_masses": {"300 K": [0.52, 0.52, 0.53, null], "600 K": [0.53, 0.53, 0.53, null], "900 K": [0.53, 0.53, 0.54, null]}, "highest_power_factor_over_relaxation_time_1e10_W_per_m_K2_s": {"300 K": 3.0, "600 K": 8.3, "900 K": 15}, "doping_at_that_power_factor_per_cm3": {"300 K": 3e+19, "600 K": 1e+20, "900 K": 2e+20}, "seebeck_coefficient_at_that_power_factor_microvolt_per_K": {"300 K": -132, "600 K": -132, "900 K": -139}, "gap_of_these_bands_eV": 6.17}, "ground_state": {"method": "r²SCAN", "program": "dft", "energy_above_hull_meV_per_atom": 5, "magnetic_order": "none"}, "notes_on_the_results": {"notes": ["The bands are r²SCAN's, corrected by a fit to HSE06's own levels at 34 k-points. Near the edges the fit misses a point that is left out of it by about 2 meV, on average.", "The bands have a gap of 6.17 eV, against a gap of 5.09 eV in r²SCAN with spin–orbit coupling.", "Within 0.3 eV of their bottom, the conduction bands have minima at Γ (one valley).", "The sums count the calculated bands' states within 1.2 eV of the band edges, with BoltzTraP2's limit on the Fermi function's argument (fd._FD_XMAX) set to 60. For the second set, our script finds the mean squared velocity at each energy in bins of 0.005 meV, on up to eight randomly shifted k-meshes.", "BoltzTraP2 interpolated the bands from 625 k-points that symmetry leaves distinct, and misses further points near the edges by about 2 meV. The crystal's lattice planes lie up to 9.2 Å apart, so each k-point near a band edge was put on a line of 16 across the zone, at right angles to those planes. As a check, the sums were repeated with lines of half as many, and with a Fourier series that is smoother from one line to the next, each time with other random shifts. That changes the given tables of Seebeck coefficients and conductivities by 3% or less, with a coefficient's size taken as at least 86 μV/K and at most 500.", "A null Seebeck coefficient at one doping is where the Fermi level would lie over 0.5 eV beyond the gap, which wasn't calculated."]}, "run_times": {"this_property": ["r²SCAN+SOC single point with band energies, 18 runs (48 atoms, 16 k-points): from 32 s (bands at 2 k-points) to 10 min (bands at 48 k-points) on 16 vCPUs, summing to 62 min.", "Gaussian-process model of a hybrid's correction to the bands, 3 runs: 2 s each on 4 vCPUs (AMD EPYC), summing to 6 s.", "HSE06+SOC single point with band energies, 5 runs (48 atoms, 6 k-points, bands at 6 k-points, light settings): 4.7 to 5.0 min each on 32 vCPUs (AMD EPYC), summing to 24 min.", "BoltzTraP2, band interpolation and Boltzmann transport, 3 runs (48 atoms, 29 bands): from 39 s to 44 s (both of those: 625 irreducible k-points) on 4 vCPUs (Intel Xeon), summing to 2.0 min.", "BoltzTraP2, band interpolation and search for valleys (48 atoms, 29 bands, 112 irreducible k-points): 4 s on 4 vCPUs (Intel Xeon).", "Together these used 30 vCPU-hours."]}}